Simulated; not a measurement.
{"formula": "Ba4ZnBi8", "space_group": "Pmm2", "property": "relaxed structure and formation energy", "method": {"name": "r²SCAN+rVV10", "program": "dft", "known_error": "On compounds with a large volume per atom in our tests, it missed measured formation enthalpies by 0.06 eV per atom and volumes by 1.7% on average. Its competing phases and elements may have used any of our builds. Put on one zero, their energies agreed within 0.13 meV per atom in nine of ten, but about one magnetic run in fifty ended in another state."}, "notes": ["The values with spin–orbit coupling rest on a further run, with no atom moved. All the others leave it out.", "The hull is built from a list of measured and predicted phases of these elements, in the same method. Most of those were relaxed by a learned potential and then loosely by DFT, which in a few left the potential's cell as it was.", "Without spin–orbit coupling, which lowers free atoms of Tl, Pb, Bi and Po, the cohesive energy is too high.", "The states at the Fermi level are averaged over about 0.1 eV.", "A label such as Ba1 counts that element's sites, in the structure's order.", "The formation energy is relative to bcc Ba, hcp Zn and rhombohedral Bi.", "Our list of phases has no other structure of this formula, so none was compared."], "structure": {"cell": {"a": 4.737, "b": 5.199, "c": 18.432}, "sites": [["Ba", "1a", 0, 0, 0], ["Ba", "1b", 0, 0.5, 0.489], ["Ba", "1c", 0.5, 0, 0.2026], ["Ba", "1d", 0.5, 0.5, 0.6961], ["Zn", "1a", 0, 0, 0.773], ["Bi", "1a", 0, 0, 0.3552], ["Bi", "1a", 0, 0, 0.6263], ["Bi", "1b", 0, 0.5, 0.1619], ["Bi", "1b", 0, 0.5, 0.8504], ["Bi", "1c", 0.5, 0, 0.5086], ["Bi", "1c", 0.5, 0, 0.8507], ["Bi", "1d", 0.5, 0.5, 0.0494], ["Bi", "1d", 0.5, 0.5, 0.3397]], "relaxed_in": "r²SCAN+rVV10", "before_relaxation": {"source": "a calculated one from the Alexandria database", "space_group": "Pmm2", "cell": {"a": 4.788, "b": 5.251, "c": 18.804}, "sites": [["Ba", "1a", 0, 0, 0], ["Ba", "1b", 0, 0.5, 0.487], ["Ba", "1c", 0.5, 0, 0.1995], ["Ba", "1d", 0.5, 0.5, 0.6968], ["Zn", "1a", 0, 0, 0.7707], ["Bi", "1a", 0, 0, 0.3522], ["Bi", "1a", 0, 0, 0.6229], ["Bi", "1b", 0, 0.5, 0.1611], ["Bi", "1b", 0, 0.5, 0.8515], ["Bi", "1c", 0.5, 0, 0.5038], ["Bi", "1c", 0.5, 0, 0.8516], ["Bi", "1d", 0.5, 0.5, 0.0482], ["Bi", "1d", 0.5, 0.5, 0.3375]]}}, "values": {"formation_energy_eV_per_atom": -0.712, "energy_above_hull_meV_per_atom": 46, "cohesive_energy_eV_per_atom": 3.09, "band_gap_eV": 0.0, "states_at_fermi_level_per_eV_per_atom": 0.32, "unenhanced_sommerfeld_coefficient_mJ_per_K2_per_mol_of_atoms": 0.76, "density_g_per_cm3": 8.36, "volume_Å3_per_atom": 34.92, "magnetic_order": "none", "formation_energy_with_spin_orbit_eV_per_atom": -0.72, "band_gap_with_spin_orbit_eV": 0.0, "states_at_fermi_level_with_spin_orbit_per_eV_per_atom": 0.4, "dimensions_of_bonding": 3, "is_polar": true, "nearest_neighbours_Å": {"Zn–Bi": 2.71, "Bi–Bi": 3.15, "Ba–Bi": 3.54}, "neighbours": {"Ba1": "10 Bi (6 at 3.63, 2 at 3.79 and 2 at 3.96 Å), 1 Zn at 4.18 Å and 2 Ba at 4.42 Å", "Ba2": "10 Bi (4 at 3.54, 2 at 3.58 and 4 at 3.63 Å) and 2 Ba at 4.49 Å", "Ba3": "10 Bi at 3.60 to 3.84 Å and 2 Ba at 4.42 Å", "Ba4": "10 Bi (8 at 3.70 to 3.86 and 2 at 4.33 Å), 4 Zn at 3.79 Å and 2 Ba at 4.49 Å", "Zn": "5 Bi (1 at 2.71, 2 at 2.77 and 2 at 2.96 Å) and 4 Ba at 3.79 Å", "Bi1": "6 Bi (4 at 3.53 and 2 at 3.69 Å) and 4 Ba (2 at 3.58 and 2 at 3.68 Å)", "Bi2": "1 Zn at 2.71 Å, 2 Bi at 3.21 Å and 6 Ba (2 at 3.63 and 4 at 3.75 Å)", "Bi3 and Bi7": "2 Bi at 3.15 Å (98° apart) and 6 Ba at 3.60 to 3.96 Å", "Bi4 and Bi6": "2 Zn at 2.77 to 2.96 Å (118 to 123° apart), 4 Bi at 3.52 Å and 4 Ba at 3.63 to 3.86 Å", "Bi5": "6 Bi (2 at 3.21, 2 at 3.69 and 2 at 4.06 Å) and 6 Ba (4 at 3.54 and 2 at 4.33 Å)", "Bi8": "4 Bi at 3.53 Å and 4 Ba at 3.63 Å"}, "lowest_mixture_of_other_formulas": [{"formula": "BaBi2", "space_group": "P2_1/m", "share_of_atoms": 0.905, "formation_energy_eV_per_atom": -0.817, "structure_is_by_analogy": true}, {"formula": "BaZn13", "space_group": "Fm-3c", "share_of_atoms": 0.083, "formation_energy_eV_per_atom": -0.219, "structure_is_from": "the Materials Project"}, {"formula": "Bi", "share_of_atoms": 0.012}], "energy_above_that_mixture_meV_per_atom": 46}, "notes_on_the_results": {"notes": ["DFT reaches this structure both by itself and after a learned potential has taken the relaxation's first steps. No distortion of lower symmetry was looked for, except any that an order of spins or orbitals brings, so the crystal may be unstable against one.", "No lower state came from starting with parallel or opposed spins."]}, "run_times": {"relaxation_and_ground_state": ["The learned potential PET-MAD, first guess at the structure, which DFT may not use (13 atoms): 10 s on 4 vCPUs (AMD EPYC).", "r²SCAN+rVV10 single point, 12 runs: from 19 s (13 atoms, 96 k-points, light settings) to 71 s (13 atoms, 24 k-points, spin-polarised) on 4 vCPUs, summing to 11 min.", "r²SCAN+rVV10 single point (13 atoms, 100 k-points, spin-polarised, light settings): 15 s on 16 vCPUs (AMD EPYC).", "r²SCAN+rVV10 relaxation (13 atoms, 84 k-points, 8 steps): 32 s on 16 vCPUs (AMD EPYC).", "r²SCAN+rVV10 relaxation (13 atoms, 32 k-points, 6 steps): 25 s on 4 vCPUs (AMD EPYC 9R45).", "r²SCAN+rVV10 single point with band energies (13 atoms, 112 k-points, bands at 126 k-points): 36 s on 16 vCPUs (AMD EPYC).", "r²SCAN+rVV10 single point with density of states (13 atoms, 36 k-points, 288-point k-mesh for the density of states): 2.0 min on 4 vCPUs (AMD EPYC).", "r²SCAN+rVV10+SOC single point with density of states (13 atoms, 36 k-points, 288-point k-mesh for the density of states): 75 s on 16 vCPUs (AMD EPYC).", "Together these used 96 vCPU-minutes."]}}